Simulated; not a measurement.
{"formula": "V8CrMn2", "space_group": "C2/m", "property": "plasma frequency and Fermi velocity", "method": {"name": "r²SCAN", "program": "The DFT code and BoltzTraP2 26.3.1", "known_error": "In our tests on 28 metals, its plasma frequencies missed the measured ones by 13% in the median and were mostly too high, most of all in the magnets Fe and FeSn, at 1.7 and 2.6 times the measured."}, "notes": ["BoltzTraP2 interpolated the bands from 3128 irreducible k-points. The sums over the Fermi surface are at 300 K, without spin–orbit coupling. The plasma frequency is Drude's, unscreened. All electrons are taken to have one mean free path λ, which isn't calculated. Correlations that make electrons heavier are left out.", "These are the figures of the magnetic order that is given, and can change much with that order.", "The remaining notes are on the crystal's structure and ground state.", "r²SCAN puts the magnetic metals Cr, Fe and Co too low in energy beside many of their compounds, so one that has been made can seem unstable, most of all where that element is among its competing phases.", "r²SCAN can give a metal moments that are too large, or that the real one lacks, and can choose the wrong order."], "values": {"plasma_frequency_eV": 4.3, "rms_fermi_velocity_1e5_m_per_s": 2.95, "resistivity_times_mean_free_path_1e-16_ohm_m2": 8.45, "lowest_plasma_frequency_eV": 3.2, "highest_plasma_frequency_eV": 5.41, "resistivity_times_mean_free_path_along_best_axis_1e-16_ohm_m2": 5.51, "resistivity_times_mean_free_path_along_worst_axis_1e-16_ohm_m2": 14.8}, "structure": {"cell": {"a": 14.989, "b": 2.952, "c": 6.655, "beta": 106.16}, "sites": [["V", "4i", 0.0914, 0, 0.4566], ["V", "4i", 0.183, 0, 0.9089], ["V", "4i", 0.3671, 0, 0.821], ["V", "4i", 0.4551, 0, 0.2668], ["Cr", "2a", 0, 0, 0], ["Mn", "4i", 0.2724, 0, 0.3636]], "relaxed_in": "r²SCAN", "starting_structure": "a calculated one from the Alexandria database"}, "ground_state": {"method": "r²SCAN", "program": "dft", "energy_above_hull_meV_per_atom": 48, "magnetic_order": "antiferromagnetic"}, "notes_on_the_results": {"notes": ["The plasma frequency is 5.41 eV along b, 4.00 at 4° from the normal to the ab plane and 3.20 at 4° from a, with a root mean square of 4.30. On their own k-mesh, these sums have 1.05 states per eV and atom at the Fermi level.", "The resistivity times λ is 5.51 × 10⁻¹⁶ Ω m² along b, 9.42 normal to the ab plane and 14.8 along a, with a harmonic mean of 8.45."]}, "run_times": {"this_property": ["r²SCAN single point with band energies, 13 runs (11 atoms, 756 k-points, spin-polarised): from 50 s (bands at 153 k-points) to 86 s (bands at 522 k-points) on 16 vCPUs (AMD EPYC), summing to 16 min.", "BoltzTraP2, band interpolation and Boltzmann transport, 4 runs (11 atoms, 24 bands): from 4 s (153 irreducible k-points) to 80 s (3,128 irreducible k-points) on 4 vCPUs (AMD EPYC), summing to 1.8 min.", "Together these used 4.3 vCPU-hours."]}}